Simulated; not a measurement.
{"step": "Co(iPr-dad)2* → Co(CH3CH(CH3)NCHCNCH(CH3)CH3)(iPr-dad)* + H*", "covered_by": "iPr-dad*, 1 in the cell, or 0.6 a nm²", "abbreviations": {"iPr-dad": "1,4-diisopropyl-1,4-diazabutadiene, C8H16N2"}, "face": "CoSi(100)", "about": "Part of a network of reactions for the thermal atomic layer deposition of CoSi on itself. The slab was cut from the crystal at rev-vdW-DF2's lattice (a = 4.419 Å), and is 7.5 Å thick, with its lowest 50% of atoms held and Co and Si outermost. In rev-vdW-DF2 it had the lowest surface energy, by only 1 to 3%, of 29 endings of 6 low-index faces that aren't polar, each in its smallest cell, at chemical potentials midway between those of the film's equilibria with its two neighbouring solids. In rev-vdW-DF2's tests of this slab with Cl, CO and an adatom, a finer k-mesh than the energies' moved an energy of adsorption by up to 0.008 eV (0.5%), a wider cell (where the site was the same) by 0.005 eV (0.3%), and more held layers by 0.01 eV (0.7%), where the percentages are of those energies' mean size. The clean slab has no moment in rev-vdW-DF2, but r²SCAN+rVV10 has a magnetic state that is 20 meV an atom lower, which isn't used.", "method": "Plane-wave PAW DFT in our DFT code. rev-vdW-DF2 made the structures and vibrations, from starts that learned potentials proposed, and r²SCAN+rVV10, optB88-vdW and RPBE are single points on those structures. optB88-vdW is close kin to rev-vdW-DF2, so their agreement shows little. RPBE has no dispersion, so it binds large fragments too weakly, to the slab and to each other. A star marks what is adsorbed. Energies are electronic, with no zero-point energy unless they say so. PET-MAD ran with D3 dispersion. The slab is Co64Si64, with its lowest 64 atoms held, in a cell of 1.56 nm² by 30 Å, with a dipole correction. Its k-mesh is 2×2 shifted for structures and 2×2 shifted for energies, which are extrapolated from a Gaussian smearing of 0.2 eV. Each energy had a search for lower electronic states. rev-vdW-DF2's also tested for a magnet, and the other methods have spin only where it found one. In a bond or a structure the slab's atoms are marked (s) and the layer's (l), and z is from the slab's highest atom under the layer alone. Atoms count as bonded within 1.22 times the sum of their covalent radii plus 0.1 Å, and hollows of different stacking aren't told apart. Wavenumbers are with the slab held still, so by the reduced mass the stretch of a bond to one of its atoms is too low, by up to about half where that atom is much the lighter. The layer is held still too, so the stretch of a heavy atom's bond to one of its light atoms can be several times too low. The layer's copies are spectators, and whatever the equation names is added to them. Every structure has that same count, which stay whole on the slab but are arranged anew, and its energy is taken against the layer alone, as its own search arranged it, which needn't be the lowest way. What is added can squeeze the spectators into the rest of a small cell, which can cost more than on a wide face at this coverage. Only a metal atom that is added, bare or in a complex, may bond to spectators, and not if one of its ligands is their like. Any other bond to one counts as another species, and so as another step. Whether such a layer would form, or last at a process's temperature, isn't tested here. Each reactant and product is at its lowest found, in a cell of its own with the whole layer. But Co(iPr-dad)2* was sought by landing the free molecule, so a lower form may lie behind a barrier. A path may pass through such a form, and the values still count from the given one.", "the_layer_alone_in_rev-vdW-DF2": {"copies_by_their_bonds": {"C to 1 Co; C to 1 Co and 1 Si; N to 1 Co and 1 Si; N to 1 Si": 1}}, "search": "The learned potential PET-MAD began 18 scans and 40 guesses with the bonds half made, tried tops in 64 further arrangements of the spectators, and refined the lowest. DFT tried 3 of its lowest paths, and a lower one may exist. Moves between sites, of the spectators too, are taken to be faster than the step.", "known_errors": ["Against 15 barriers of small molecules on Ru, Rh, Ir and NiAl, derived from measurements (three are those of functionals that match molecular beams, one of them RPBE), the mean absolute error was 0.41 eV (46% of the mean size) in rev-vdW-DF2, 0.50 (55%) in r²SCAN+rVV10, 0.35 (39%) in optB88-vdW and 0.16 (18%) in RPBE. On average rev-vdW-DF2 put the 7 from the gas 0.56 eV (77%) too low, the 5 splittings on the surface 0.29 eV (31%) too low and the 3 recombinations 0.28 eV (22%) too high. In rev-vdW-DF2, 29 differences between them of over 0.2 eV (0.87 on average) were 58% off, and 86% had the right sign. So rev-vdW-DF2 missed our pass mark (0.2 eV and 25%, with differences under 50% off and 85% right in sign). RPBE met it. Trends between faces are barely tested. No measured case had a halogen, a precursor or a large ligand, or was on Mo or a silicide.", "In all 26 whole reactions that were checked against tabulated enthalpies (of metal halides, carbonyls and RuO₄), all four methods put the way from the gaseous precursor to the film too far uphill, by a mean 1.6 to 1.9 eV a molecule (47% to 57% of the mean size). Their spread doesn't show this error, and how it's shared among the steps is unknown.", "That check is of clean faces. Among spectators only two values were checked, water's binding among O on Ru and CO's barrier to burning among O on Rh (with 0.44 of a layer, against the measured 0.5), and the mean absolute error was 0.18 eV (20% of the mean size) in rev-vdW-DF2, 0.33 (37%) in r²SCAN+rVV10, 0.18 (21%) in optB88-vdW and 0.27 (30%) in RPBE. These are too few for a pass.", "A lower arrangement may exist. A fragment that is no step's reactant has seldom had such a start.", "Of 161 random states and tops on covered faces, a search twice as long from another seed found one lower by over 0.1 eV for 29 (18%), by 1.12 eV at most, and only a higher one for 25. It found one for 1 of the 2 that had none.", "In 14 random cases with no spin in the narrower cells, VASP's r²SCAN+rVV10 gave the saddles' heights over their two ends within 0.008 eV of this program's on average (1.0% of their mean size), and 0.04 eV at worst."], "outcome": "The top is a saddle that was converged on DFT's forces, with a negative curvature along its mode. DFT relaxations from its two sides gave the structures before and after it. Those could stop at 0.05 eV/Å, so either may be a shelf and no true minimum.", "top_above_the_reactants_eV": {"covered": {"rev-vdW-DF2": 0.54, "r²SCAN+rVV10": 0.55, "optB88-vdW": 0.63, "RPBE": 0.47, "range": "0.16 eV, 29% of their mean size (0.09 eV without RPBE)"}, "clean": {"rev-vdW-DF2": 0.82, "r²SCAN+rVV10": 0.99, "optB88-vdW": 0.85, "RPBE": 0.31}}, "top_above_the_free_molecule_eV": {"covered": {"rev-vdW-DF2": -1.24, "r²SCAN+rVV10": -0.89, "optB88-vdW": -1.63, "RPBE": 1.56, "range": "3.19 eV, 240% of their mean size (0.74 eV without RPBE)", "signs": "differ, but only by RPBE's"}, "clean": {"rev-vdW-DF2": -1.35, "r²SCAN+rVV10": -1.13, "optB88-vdW": -1.44, "RPBE": 1.06}}, "rise_of_the_top_from_the_clean_face_eV": {"rev-vdW-DF2": 0.11, "r²SCAN+rVV10": 0.23, "optB88-vdW": -0.19, "RPBE": 0.5, "range": "0.69 eV, 268% of their mean size (0.42 eV without RPBE)", "signs": "differ"}, "rates": {"about": "By transition-state theory, at kT/h over the highest in free energy of the top and the two sides, with no tunnelling, diffusion or count of equivalent paths. Where two fragments meet, a constant is per site, and is to be multiplied by both coverages. The adsorbate's atoms vibrate harmonically on a rigid slab, with imaginary modes and those under 50 cm⁻¹ raised to that, which understates the entropy of what is loosely bound. They leave out the layer's own vibrations and the entropy of its arrangements. The products apart have no energy here, so no rise to them is counted.", "°C": [200, 300, 400], "forward": {"rev-vdW-DF2_zero_point_change_to_the_top_eV": -0.14, "rev-vdW-DF2_prefactor_over_the_top_at_300_°C_per_s": "9.5e+12", "log10_rate_constant_per_s": {"rev-vdW-DF2": [8.6, 9.4, 10.0], "r²SCAN+rVV10": [8.5, 9.3, 9.9], "optB88-vdW": [7.7, 8.7, 9.4], "RPBE": [9.3, 10.0, 10.5], "range": [1.6, 1.3, 1.1], "range_without_RPBE": [0.9, 0.7, 0.6]}}, "from_the_gas": {"about": "Of an ideal gas that is trapped at every collision, and then either leaves or takes this step, on 15 sites a nm². It assumes a free way to where the path begins, which may be a ready hole in the layer, so the real chance may be orders of magnitude lower.", "collisions_per_site_and_s_at_10_Pa": [4400.0, 4000.0, 3700.0], "log10_chance_per_collision_if_the_way_in_is_free": {"rev-vdW-DF2": [0.0, 0.0, 0.0], "r²SCAN+rVV10": [0.0, -0.2, -0.9], "optB88-vdW": [0.0, 0.0, 0.0], "RPBE": [-24.1, -21.3, -19.3], "range": [24.1, 21.3, 19.3], "range_without_RPBE": [0.0, 0.2, 0.9]}}}, "in_rev-vdW-DF2": {"apart": {"Co(iPr-dad)2*": "C to 1 Co", "H*": "H to 1 Co"}, "along_the_path": {"before": {"eV_against_the_top_on_the_structures_mesh": -0.51, "parting_C13–H14_Å": 1.1, "bonded": "C to 1 Co"}, "top": {"eV_against_the_top_on_the_structures_mesh": 0.0, "parting_C13–H14_Å": 1.59, "bonded": "C to 1 Co and 1 Si; H to 1 Co"}, "after": {"eV_against_the_top_on_the_structures_mesh": -0.15, "parting_C13–H14_Å": 2.31, "bonded": "C to 1 Co and 1 Si; H to 1 Co"}}, "at_the_top": {"bonds_to_the_slab_Å": {"C13–Si(s)": [2.08], "C13–Co(s)": [2.1], "H14–Co(s)": [1.51]}, "own_bonds_Å": {"C2–C6": 1.53, "C6–C8": 1.52, "Co1–N12": 1.84, "C6–N12": 1.46, "N12–C13": 1.4, "C13–C15": 1.45, "Co1–N17": 1.88, "C15–N17": 1.31, "N17–C18": 1.48, "C18–C20": 1.53, "C18–C24": 1.53, "C28–C32": 1.53, "C32–C34": 1.53, "Co1–N38": 1.84, "C32–N38": 1.47, "N38–C39": 1.34, "C39–C41": 1.4, "Co1–N43": 1.88, "C41–N43": 1.34, "N43–C44": 1.48, "C44–C46": 1.53, "C44–C50": 1.52}, "bader_charge_e": -0.47, "bader_charges_e": {"Co1": 0.97, "C2": 0.01, "C6": 0.34, "C8": 0.01, "N12": -0.98, "C13": -0.14, "C15": 0.53, "N17": -1.1, "C18": 0.34, "C20": 0.01, "C24": 0.02, "C28": 0.02, "C32": 0.34, "C34": 0.01, "N38": -1.03, "C39": 0.43, "C41": 0.44, "N43": -1.05, "C44": 0.35, "C46": 0.03, "C50": 0.02}, "work_function_eV": {"the_layer_alone": 3.91, "with_it": 3.55}, "moment_of_the_cell_μB": {"the_layer_alone": 0.19, "with_it": 0.29}, "wavenumbers_cm-1": "648i 39 49 58 59 64 72 77 90 90 94 106 108 112 124 139 153 162 170 177 199 208 227 229 237 248 253 257 268 279 281 292 303 315 323 336 376 387 392 396 417 445 453 466 472 498 511 515 525 538 587 621 628 682 698 719 786 802 825 832 860 860 897 898 901 904 907 919 923 924 931 939 976 1001 1057 1064 1093 1101 1106 1108 1116 1118 1128 1133 1150 1151 1157 1160 1184 1207 1255 1264 1270 1289 1302 1305 1311 1326 1328 1330 1337 1342 1343 1349 1353 1356 1359 1367 1414 1418 1420 1421 1426 1427 1428 1429 1432 1435 1438 1440 1443 1446 1449 1453 1454 1456 1480 1902 2792 2855 2875 2878 2914 2924 2927 2937 2941 2948 2951 2957 2971 2979 2994 2997 3001 3004 3004 3005 3005 3011 3012 3013 3015 3016 3020 3021 3025 3062 3097", "to_the_nearest_spectators_Å": ["H31–H(l) 2.21"], "structure_Å": "Co1 0.00 0.00 4.31; C2 1.03 3.25 3.26; H3 1.76 4.03 3.00; H4 0.97 3.15 4.35; H5 0.05 3.56 2.87; C6 1.46 1.91 2.63; H7 1.58 2.08 1.54; C8 2.81 1.47 3.18; H9 2.74 1.20 4.25; H10 3.53 2.30 3.07; H11 3.21 0.61 2.62; N12 0.39 0.92 2.77; C13 -0.57 0.84 1.76; H14 -1.03 2.35 1.50; C15 -1.75 0.19 2.30; H16 -2.63 0.02 1.67; N17 -1.71 -0.19 3.55; C18 -2.83 -0.96 4.13; H19 -2.98 -0.55 5.14; C20 -4.15 -0.83 3.36; H21 -4.43 0.23 3.19; H22 -4.96 -1.30 3.94; H23 -4.11 -1.34 2.38; C24 -2.42 -2.43 4.27; H25 -3.22 -3.00 4.77; H26 -2.25 -2.87 3.27; H27 -1.49 -2.52 4.85; C28 1.38 -3.07 3.33; H29 1.41 -3.72 4.22; H30 0.32 -2.84 3.11; H31 1.78 -3.62 2.47; C32 2.16 -1.77 3.57; H33 2.06 -1.16 2.65; C34 3.65 -2.00 3.83; H35 4.13 -1.06 4.13; H36 3.82 -2.75 4.62; H37 4.13 -2.36 2.91; N38 1.50 -1.01 4.64; C39 1.70 -1.35 5.93; H40 2.47 -2.06 6.23; C41 0.80 -0.74 6.80; H42 0.88 -0.77 7.89; N43 -0.17 -0.03 6.19; C44 -1.04 0.77 7.06; H45 -0.38 1.24 7.83; C46 -2.06 -0.10 7.80; H47 -2.66 0.51 8.49; H48 -1.55 -0.89 8.38; H49 -2.74 -0.59 7.10; C50 -1.70 1.91 6.29; H51 -2.38 1.52 5.51; H52 -2.29 2.54 6.97; H53 -0.95 2.53 5.79; Si(s) 0.16 -0.13 0.07; Co(s) -0.86 2.01 0.04; H(l) 3.75 -4.60 2.75"}}, "notes": ["In RPBE the reactant lies above the free molecule at this structure, so barriers and rates from that state mean little there."], "doubts": ["The barrier to getting through the layer from the gas has no estimate here, and may be what limits this step.", "Some of these results are doubtful; see the notes after them."], "notes_on_the_results": {"doubts": ["Co(iPr-dad)2* has a moment, but r²SCAN+rVV10 would make the whole slab a magnet. So that method ran without spin, and its energy includes rev-vdW-DF2's change with spin, of -0.04 eV.", "Co(iPr-dad)2* on the clean face has a moment, but r²SCAN+rVV10 would make the whole slab a magnet. So that method ran without spin, and its energy includes rev-vdW-DF2's change with spin, of -0.00 eV.", "The top has a moment, but r²SCAN+rVV10 would make the whole slab a magnet. So that method ran without spin, and its energy includes rev-vdW-DF2's change with spin, of -0.01 eV.", "The layer alone has a moment, but r²SCAN+rVV10 would make the whole slab a magnet. So that method ran without spin, and its energy includes rev-vdW-DF2's change with spin, of -0.00 eV.", "The clean face's top has a moment, but r²SCAN+rVV10 would make the whole slab a magnet. So that method ran without spin, and its energy includes rev-vdW-DF2's change with spin, of -0.02 eV."]}, "run_times": ["a search for a fragment's layers with the learned potential PET-MAD (284 atoms): 8,229 s on 16 vCPUs (AMD EPYC).", "anneals by molecular dynamics, and relaxations with a learned potential, and not DFT (154 atoms): 117 s on one shared H100.", "relaxations with a learned potential, and not DFT (154 atoms): 3 s on one shared H100.", "rev-vdW-DF2 relaxation of a slab in our DFT code, 5 runs (154 atoms): 309 to 691 s each on 16 vCPUs (AMD EPYC).", "rev-vdW-DF2 single point on a slab in our DFT code, with a search for lower electronic states, 4 runs (154 to 207 atoms): 97 to 2,216 s each on 16 vCPUs (AMD EPYC).", "a search for a fragment's poses with the learned potential PET-MAD (181 atoms): 3,180 s on 16 vCPUs (Intel Xeon).", "a search for a step's saddles with the learned potential PET-MAD, 2 runs (181 to 207 atoms): 2,018 to 5,067 s each on 16 vCPUs (Intel Xeon).", "a search for a fragment's poses among spectators with the learned potential PET-MAD (207 atoms): 1,545 s on 16 vCPUs (Intel Xeon).", "rev-vdW-DF2 search for a saddle and its ends in our DFT code, with the learned potential PET-MAD choosing the steps (207 atoms): 7,969 s on 16 vCPUs (AMD EPYC).", "r²SCAN+rVV10 single point on a slab in our DFT code, with a search for lower electronic states, 2 runs (154 to 207 atoms): 405 to 536 s each on 16 vCPUs (AMD EPYC, Intel Xeon).", "optB88-vdW single point on a slab in our DFT code, with a search for lower electronic states, 2 runs (154 to 207 atoms): 1,454 to 2,960 s each on 16 vCPUs (AMD EPYC).", "RPBE single point on a slab in our DFT code, with a search for lower electronic states, 2 runs (154 to 207 atoms): 1,630 to 1,697 s each on 16 vCPUs (AMD EPYC).", "rev-vdW-DF2 force constants of an adsorbate by finite differences in our DFT code, 9 runs (207 atoms): 2,010 to 6,245 s each on 16 vCPUs (AMD EPYC, Intel Xeon)."]}